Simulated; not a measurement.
{"material": "amorphous SiO₂/largely crystalline HfO₂ with an oxide layer of 50% Rb and 50% Tb", "family": "dipole layers between amorphous silica and largely crystalline hafnia", "design": {"dopant": "Rb", "codopant": "Tb", "share": 50}, "added_cations_1e14_per_cm2": {"Rb": 3.63, "Tb": 3.63}, "method": "Learned potentials made this structure. NEP89 quenched the two films, and PET-MAD relaxed them, and then, with every mass set to 25 u, melted the middle of the stack at 5000 K, held it at 3200 K for 4.5 ps, cooled it to 1400 K in 9 ps and then to 100 K, and relaxed it. r²SCAN in our DFT code at 500 eV (PAW, Γ point, dipole correction) then relaxed it for up to 12 steps, towards 0.12 eV/Å. Atoms tagged 0 stayed where the potentials put them, and those tagged 2 moved as one body. The undoped stacks' and crystalline oxides' values were calculated beforehand in our DFT code, with the same PAW files. A threshold shift is the vacuum step of a blank, which is the same stack with a layer of HfO₂, less this stack's. The learned potential is poor for open 4f shells, so it melted Y in place of Tb, and only the DFT relaxation tells the two apart. There Tb is trivalent, with its 4f electrons held in the core, so their levels are left out of the gap.", "check_against_measurements": "This method missed its check: for six elements, differences between mean shifts were 0.32 V off, where 0.25 was allowed and predicting no change gives 0.44. That supports a large change's direction, and not its size. The other quantities are unchecked. No measured shift was compared for Rb. No measured shift was compared for Tb.", "limits": "There is no silicon channel, gate metal or fixed charge, and the layer was put at the interface by hand. The potentials have no explicit long-range electrostatics. PET-MAD's energies favour large dipoles more than r²SCAN's do, so it probably exaggerates differences between layers. The slab's free faces can set its gap. The melt's height is fixed by an assumed volume for each oxide, which the added thickness mostly repeats.", "note": "This is one small glass. Its step scatters from glass to glass by 0.6 to 1.2 V, depending on the layer, so only the mean of many is a prediction. A state's shares are as our DFT code divides it among the atoms, and another division would give other shares.", "caution": "Some of these results are doubtful; see the notes after them.", "zero_of_the_shifts": "The blank only adds HfO₂ to HfO₂, which should shift nothing, yet its vacuum step lies 0.26 ± 0.05 V from that of the stack with no layer, for an unknown cause. So the zero of these shifts is unsure by about that much, and those from the blank were mostly more negative than the measured ones.", "threshold_shift_of_all_cells_V": {"mean": -1.155, "standard_error": 0.095, "cells": 125, "mean_from_the_stack_with_no_layer": -0.887}, "r2SCAN": {"vacuum_step_hafnia_less_silica_eV": -0.711, "slab_gap_eV": 4.27, "highest_filled_state_shares": {"O": 0.95, "Si": 0.0, "Hf": 0.05, "Tb": 0.0, "Rb": 0.0}, "lowest_empty_state_shares": {"O": 0.6, "Si": 0.03, "Hf": 0.19, "Tb": 0.05, "Rb": 0.12}, "threshold_shift_V": -0.979, "largest_force_left_eV_per_angstrom": 0.106, "dopants": {"Rb": {"effective_coordination_number": 7.11, "oxygen_bond_angstrom": 2.989, "share_of_its_oxygens_on_Si": 0.39, "share_of_its_oxygens_on_Hf": 0.68}, "Tb": {"effective_coordination_number": 5.18, "oxygen_bond_angstrom": 2.283, "share_of_its_oxygens_on_Si": 0.61, "share_of_its_oxygens_on_Hf": 0.44}}, "Si_O_Si_bridges": 44, "oxygens_on_one_Si": 9, "O_O_bonds": 0}, "structure_from_the_learned_potentials": {"cell_angstrom": [10.5, 10.5, 29.0], "elements": "O O O O O O O O O Si O O Si Si O Si Si Si O O O O O O O Si O O O O O Si O O O O O O O O O O Si Si Si O Si O O O Si O O O Si Si O O Si Si Si O Si O Si Si O O Si O Si Si O Hf O O O O O O O Hf Hf O O O Hf Hf O Hf O O O Hf Hf O Hf O O O Hf O O O O O O Hf O O O O Hf O O Hf O Hf Hf O O O O Hf O Hf O O O O O Hf O Hf Hf O Hf Hf O Hf O Hf O O Tb Tb O Rb Rb O Tb O O Rb Rb O O O Tb O", "tags": "1001000100101011101011011101100011011110001100100000001011101111101100002221211212211121211222111111121212112122211111221221121112222212212221221111111111111111", "positions_angstrom": [[2.266, 1.77, 10.154], [7.977, 2.748, 6.686], [0.426, 9.484, 7.269], [2.58, 10.144, 14.289], [2.584, 2.646, 5.559], [4.185, 0.449, 6.02], [9.515, 9.741, 5.082], [0.844, 8.868, 11.524], [2.039, 4.202, 7.585], [7.746, 1.691, 7.882], [3.205, 10.007, 11.82], [6.371, 1.012, 7.425], [2.846, 0.686, 9.127], [0.568, 9.525, 5.642], [5.729, 3.372, 13.906], [5.263, 4.884, 9.502], [1.084, 4.88, 11.186], [9.56, 9.828, 8.056], [6.897, 10.189, 10.098], [1.297, 8.131, 5.145], [7.84, 4.199, 11.323], [4.426, 0.612, 9.455], [8.597, 4.931, 5.445], [8.488, 6.265, 9.886], [7.575, 2.303, 9.401], [1.132, 1.926, 11.26], [0.085, 3.268, 6.057], [7.76, 6.645, 12.359], [5.245, 5.942, 10.758], [8.351, 9.051, 7.301], [9.152, 0.88, 7.886], [5.559, 10.349, 6.678], [4.384, 1.494, 13.2], [10.218, 5.656, 11.721], [2.138, 6.81, 7.321], [2.257, 9.686, 9.43], [9.681, 9.38, 9.591], [6.822, 1.917, 12.007], [1.609, 5.491, 9.746], [9.245, 4.48, 8.029], [2.243, 1.184, 7.711], [7.773, 6.522, 7.396], [8.606, 5.674, 11.398], [2.311, 9.014, 10.888], [9.147, 3.828, 6.52], [1.614, 5.299, 5.262], [6.125, 1.662, 13.497], [8.038, 7.598, 5.059], [1.598, 0.23, 5.309], [6.657, 4.666, 8.656], [1.607, 3.85, 6.067], [4.051, 5.562, 8.579], [10.165, 6.702, 6.425], [6.602, 9.758, 5.538], [6.915, 2.934, 10.745], [1.216, 6.734, 5.986], [0.477, 3.36, 11.066], [2.938, 7.516, 10.952], [5.511, 9.874, 9.41], [2.69, 1.112, 6.142], [4.537, 7.338, 11.178], [2.254, 4.814, 12.289], [10.02, 9.754, 11.118], [5.156, 8.548, 10.333], [3.083, 0.535, 13.07], [8.066, 5.465, 8.576], [5.366, 3.482, 10.372], [8.949, 9.478, 12.239], [8.619, 6.443, 6.023], [5.19, 9.317, 7.91], [2.451, 5.576, 8.333], [8.099, 9.102, 5.689], [5.554, 3.978, 22.123], [4.084, 7.478, 23.511], [2.788, 2.231, 23.886], [3.341, 7.804, 16.486], [5.231, 9.228, 23.936], [4.437, 1.013, 19.033], [6.512, 5.828, 20.055], [8.084, 3.98, 21.933], [3.781, 6.412, 18.898], [6.67, 5.728, 22.414], [1.42, 2.231, 22.411], [6.856, 2.291, 20.108], [5.692, 5.366, 17.344], [2.81, 2.446, 15.403], [1.421, 9.23, 22.408], [7.11, 6.655, 16.566], [10.482, 2.228, 23.937], [2.742, 0.273, 19.775], [0.733, 8.924, 15.842], [2.789, 9.233, 23.883], [2.788, 5.734, 23.885], [4.084, 0.478, 23.513], [6.275, 4.042, 19.006], [6.236, 8.102, 17.744], [2.682, 3.995, 19.761], [6.53, 9.193, 20.272], [7.205, 0.328, 17.709], [8.981, 6.83, 17.079], [5.511, 7.588, 19.463], [2.834, 7.48, 21.926], [2.798, 3.909, 17.745], [5.229, 5.727, 23.936], [1.823, 2.176, 20.148], [8.038, 5.731, 23.89], [4.534, 3.679, 19.771], [3.58, 2.008, 17.1], [0.304, 3.981, 22.124], [4.173, 5.377, 14.901], [0.305, 7.48, 22.123], [10.482, 9.23, 23.936], [9.335, 7.48, 23.516], [1.922, 1.709, 12.711], [7.145, 1.68, 14.945], [3.501, 5.77, 16.746], [6.638, 7.784, 15.034], [6.309, 0.51, 19.383], [4.083, 3.977, 23.514], [8.084, 0.48, 21.932], [0.917, 7.548, 18.481], [8.04, 2.232, 23.891], [8.086, 7.479, 21.932], [6.834, 3.387, 15.993], [1.594, 5.647, 20.32], [6.671, 2.23, 22.416], [1.441, 9.329, 20.328], [2.172, 0.437, 17.776], [7.418, 5.136, 15.196], [2.834, 0.48, 21.927], [5.556, 0.48, 22.124], [9.337, 0.478, 23.515], [0.305, 0.48, 22.12], [1.419, 5.731, 22.41], [2.337, 7.519, 19.812], [5.231, 2.229, 23.941], [6.672, 9.229, 22.413], [2.637, 9.598, 16.224], [5.558, 7.479, 22.123], [9.334, 3.979, 23.518], [8.04, 9.232, 23.889], [0.36, 7.213, 16.706], [2.831, 3.98, 21.93], [10.481, 5.73, 23.938], [6.886, 9.046, 12.052], [6.108, 5.85, 13.62], [4.382, 0.203, 16.278], [9.587, 1.704, 19.191], [9.326, 6.109, 19.854], [5.01, 7.568, 12.684], [6.327, 9.944, 15.874], [3.878, 8.913, 19.629], [7.846, 3.667, 17.69], [10.026, 0.576, 14.336], [1.984, 7.217, 13.638], [5.389, 2.813, 17.215], [10.468, 0.824, 11.21], [6.264, 10.442, 13.592], [3.436, 3.573, 13.746], [1.562, 5.79, 16.126]]}, "structure_after_r2SCAN": {"cell_angstrom": [10.5, 10.5, 29.0], "elements": "O O O O O O O O O Si O O Si Si O Si Si Si O O O O O O O Si O O O O O Si O O O O O O O O O O Si Si Si O Si O O O Si O O O Si Si O O Si Si Si O Si O Si Si O O Si O Si Si O Hf O O O O O O O Hf Hf O O O Hf Hf O Hf O O O Hf Hf O Hf O O O Hf O O O O O O Hf O O O O Hf O O Hf O Hf Hf O O O O Hf O Hf O O O O O Hf O Hf Hf O Hf Hf O Hf O Hf O O Tb Tb O Rb Rb O Tb O O Rb Rb O O O Tb O", "tags": "1001000100101011101011011101100011011110001100100000001011101111101100002221211212211121211222111111121212112122211111221221121112222212212221221111111111111111", "positions_angstrom": [[2.232, 1.822, 10.133], [7.977, 2.748, 6.686], [0.426, 9.484, 7.269], [2.46, 10.282, 14.268], [2.584, 2.646, 5.559], [4.185, 0.449, 6.02], [9.515, 9.741, 5.082], [0.775, 8.964, 11.551], [2.039, 4.202, 7.585], [7.746, 1.691, 7.882], [3.144, 10.074, 11.821], [6.371, 1.012, 7.425], [2.818, 0.71, 9.139], [0.568, 9.525, 5.642], [5.594, 3.494, 13.838], [5.257, 4.9, 9.5], [1.014, 4.954, 11.145], [9.56, 9.828, 8.056], [6.838, 10.192, 10.15], [1.297, 8.131, 5.145], [7.794, 4.228, 11.316], [4.397, 0.619, 9.446], [8.597, 4.931, 5.445], [8.444, 6.288, 9.88], [7.566, 2.305, 9.4], [1.045, 1.99, 11.186], [0.085, 3.268, 6.057], [7.696, 6.667, 12.367], [5.171, 5.949, 10.77], [8.351, 9.051, 7.301], [9.152, 0.88, 7.886], [5.559, 10.349, 6.678], [4.228, 1.645, 13.181], [10.153, 5.71, 11.703], [2.138, 6.81, 7.321], [2.195, 9.729, 9.44], [9.639, 9.369, 9.589], [6.744, 1.98, 12.012], [1.563, 5.543, 9.709], [9.245, 4.48, 8.029], [2.243, 1.184, 7.711], [7.773, 6.522, 7.396], [8.544, 5.713, 11.396], [2.239, 9.074, 10.904], [9.147, 3.828, 6.52], [1.614, 5.299, 5.262], [5.968, 1.783, 13.47], [8.038, 7.598, 5.059], [1.598, 0.23, 5.309], [6.657, 4.666, 8.656], [1.607, 3.85, 6.067], [4.051, 5.562, 8.579], [10.165, 6.702, 6.425], [6.602, 9.758, 5.538], [6.883, 2.953, 10.728], [1.216, 6.734, 5.986], [0.418, 3.436, 10.986], [2.854, 7.57, 10.937], [5.476, 9.873, 9.422], [2.69, 1.112, 6.142], [4.448, 7.358, 11.159], [2.173, 4.931, 12.249], [9.94, 9.82, 11.109], [5.092, 8.542, 10.309], [2.959, 0.642, 13.035], [8.066, 5.465, 8.576], [5.34, 3.492, 10.339], [8.869, 9.585, 12.242], [8.619, 6.443, 6.023], [5.19, 9.317, 7.91], [2.451, 5.576, 8.333], [8.099, 9.102, 5.689], [5.221, 4.346, 22.055], [3.751, 7.847, 23.442], [2.456, 2.6, 23.817], [3.219, 8.079, 16.405], [4.898, 9.596, 23.868], [4.1, 1.416, 18.99], [6.213, 6.22, 20.044], [7.751, 4.348, 21.865], [3.454, 6.748, 18.851], [6.338, 6.096, 22.346], [1.087, 2.599, 22.342], [6.489, 2.647, 20.1], [5.412, 5.834, 17.457], [2.436, 2.626, 15.352], [1.088, 9.598, 22.34], [6.871, 6.924, 16.481], [10.149, 2.596, 23.869], [2.407, 0.626, 19.71], [0.527, 9.183, 15.723], [2.456, 9.601, 23.815], [2.455, 6.102, 23.816], [3.751, 0.846, 23.445], [5.978, 4.445, 19.016], [6.059, 8.47, 17.624], [2.351, 4.362, 19.707], [6.175, 9.527, 20.182], [6.844, 0.79, 17.686], [8.733, 7.098, 17.002], [5.214, 7.92, 19.298], [2.501, 7.848, 21.858], [2.476, 4.208, 17.691], [4.896, 6.096, 23.868], [1.495, 2.537, 20.078], [7.706, 6.099, 23.822], [4.211, 4.086, 19.685], [3.249, 2.316, 17.058], [-0.029, 4.349, 22.056], [3.999, 5.52, 14.914], [-0.028, 7.849, 22.055], [10.15, 9.598, 23.868], [9.002, 7.848, 23.448], [1.777, 1.774, 12.655], [6.959, 1.791, 14.93], [3.279, 6.034, 16.719], [6.53, 8.005, 14.912], [5.954, 0.879, 19.372], [3.75, 4.346, 23.446], [7.751, 0.848, 21.863], [0.704, 7.954, 18.318], [7.707, 2.6, 23.823], [7.753, 7.847, 21.864], [6.657, 3.479, 16.033], [1.243, 6.015, 20.236], [6.338, 2.598, 22.348], [1.119, 9.682, 20.26], [1.867, 0.742, 17.714], [7.137, 5.267, 15.274], [2.501, 0.848, 21.859], [5.223, 0.848, 22.056], [9.004, 0.846, 23.446], [-0.028, 0.848, 22.052], [1.086, 6.1, 22.342], [2.03, 7.878, 19.745], [4.898, 2.597, 23.872], [6.339, 9.598, 22.345], [2.424, 9.843, 16.218], [5.225, 7.847, 22.054], [9.001, 4.347, 23.449], [7.707, 9.6, 23.82], [0.106, 7.492, 16.589], [2.498, 4.348, 21.861], [10.148, 6.098, 23.87], [6.784, 9.099, 12.165], [5.972, 5.828, 13.543], [4.124, 0.504, 16.287], [9.232, 2.0, 19.31], [9.014, 6.613, 19.777], [4.89, 7.589, 12.672], [6.075, 10.168, 15.889], [3.565, 9.27, 19.487], [7.542, 3.936, 17.744], [9.893, 0.856, 14.29], [1.976, 7.378, 13.641], [5.022, 3.244, 17.041], [10.375, 0.898, 11.089], [6.05, 10.572, 13.579], [3.263, 3.714, 13.756], [1.354, 6.103, 16.048]]}, "notes_on_the_results": {"known_limit": "Where our DFT code holds a lanthanide's 4f shell in the core, it uses pslibrary's PAW files with an added f projector. That projector was set by agreement with VASP, so a repeat in VASP isn't wholly independent. "}, "run_times": ["melt and quench of 2 cells with the learned potential PET-MAD, 64 runs (160 atoms): 2,003 to 4,885 s each on 4 vCPUs (AMD EPYC, Intel Xeon).", "r²SCAN relaxation in our DFT code, 125 runs (160 atoms): 117 to 984 s each on 16 vCPUs (AMD EPYC, Intel Xeon).", "HSE06 single point in our DFT code, 4 runs (160 atoms): 508 to 634 s each on 16 vCPUs (AMD EPYC)."]}